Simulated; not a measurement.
{"fragment": "COOH", "formula": "CHO2", "covered_by": "Cl*, 10 in the cell, or 8.9 a nm²", "face": "Mo(110)", "about": "Part of a network of reactions for the thermal atomic layer deposition of Mo on itself. The slab was cut from the crystal at rev-vdW-DF2's lattice (a = 3.149 Å), and is 6.7 Å thick, with its lowest 50% of atoms held. In rev-vdW-DF2's tests of this slab with Cl, CO and an adatom, a finer k-mesh than the energies' moved an energy of adsorption by up to 0.03 eV (1.5%), a wider cell (where the site was the same) by 0.02 eV (0.8%), and more held layers by 0.02 eV (0.9%), where the percentages are of those energies' mean size. ", "method": "Plane-wave PAW DFT in our DFT code. rev-vdW-DF2 made the structures and vibrations, from starts that learned potentials proposed, and r²SCAN+rVV10, optB88-vdW and RPBE are single points on those structures. optB88-vdW is close kin to rev-vdW-DF2, so their agreement shows little. RPBE has no dispersion, so it binds large fragments too weakly, to the slab and to each other. A star marks what is adsorbed. Energies are electronic, with no zero-point energy unless they say so. PET-MAD ran with D3 dispersion. The slab is Mo64, with its lowest 32 atoms held, in a cell of 1.12 nm² by 22.5 Å, with a dipole correction. Its k-mesh is 2×2 shifted for structures and 3×3 for energies, which are extrapolated from a Gaussian smearing of 0.2 eV. Each energy had a search for lower electronic states. rev-vdW-DF2's also tested for a magnet, and the other methods have spin only where it found one. In a bond or a structure the slab's atoms are marked (s) and the layer's (l), and z is from the slab's highest atom under the layer alone. Atoms count as bonded within 1.22 times the sum of their covalent radii plus 0.1 Å, and hollows of different stacking aren't told apart. Wavenumbers are with the slab held still, so by the reduced mass the stretch of a bond to one of its atoms is too low, by up to about half where that atom is much the lighter. The layer is held still too, so the stretch of a heavy atom's bond to one of its light atoms can be several times too low. The layer's copies are spectators, and whatever the equation names is added to them. Every structure has that same count, which stay whole on the slab but are arranged anew, and its energy is taken against the layer alone, as its own search arranged it, which needn't be the lowest way. What is added can squeeze the spectators into the rest of a small cell, which can cost more than on a wide face at this coverage. Only a metal atom that is added, bare or in a complex, may bond to spectators, and not if one of its ligands is their like. Any other bond to one counts as another species, and so as another step. Whether such a layer would form, or last at a process's temperature, isn't tested here.", "the_layer_alone_in_rev-vdW-DF2": {"copies_by_their_bonds": {"Cl to 3 Mo": 10}}, "known_errors": ["Against 9 binding energies of H, O and small molecules on Ru, Rh and Ir, derived from measurements, the mean absolute error was 0.33 eV (29% of the mean size) in rev-vdW-DF2, 0.49 (43%) in r²SCAN+rVV10, 0.33 (29%) in optB88-vdW and 0.29 (25%) in RPBE. In rev-vdW-DF2, all of them were too strong. RPBE's error is mostly that of NH₃ and two alkanes, which it binds too weakly or not at all. In rev-vdW-DF2, 7 differences between them of over 0.2 eV (0.61 on average) were 25% off, and 100% had the right sign. So rev-vdW-DF2 missed our pass mark (0.2 eV and 25%, with differences under 50% off and 85% right in sign). Trends between faces are barely tested. No measured case had a halogen, a precursor or a large ligand, or was on Mo or a compound.", "That check is of clean faces. Among spectators only two values were checked, water's binding among O on Ru and CO's barrier to burning among O on Rh (with 0.44 of a layer, against the measured 0.5), and the mean absolute error was 0.18 eV (20% of the mean size) in rev-vdW-DF2, 0.33 (37%) in r²SCAN+rVV10, 0.18 (21%) in optB88-vdW and 0.27 (30%) in RPBE. These are too few for a pass.", "A lower arrangement may exist. A fragment that is no step's reactant has seldom had such a start.", "Of 161 random states and tops on covered faces, a search twice as long from another seed found one lower by over 0.1 eV for 29 (18%), by 1.12 eV at most, and only a higher one for 25. It found one for 1 of the 2 that had none.", "In 14 random cases with no spin in the narrower cells, VASP's r²SCAN+rVV10 gave the saddles' heights over their two ends within 0.008 eV of this program's on average (1.0% of their mean size), and 0.04 eV at worst."], "search": "The learned potential PET-MAD relaxed 72 starts, and then 32 changes to the lowest. Some were set aside, as it broke up (3 starts). Another learned potential relaxed the lowest again. DFT relaxed 5 of the proposed structures.", "reaction": "2 H2O(g) + CH4(g) → COOH* + 3.5 H2(g)", "its_energy_eV": {"covered": {"rev-vdW-DF2": 2.06, "r²SCAN+rVV10": 2.12, "optB88-vdW": 2.07, "RPBE": 3.53, "range": "1.47 eV, 60% of their mean size (0.06 eV without RPBE)", "signs": "agree"}, "clean": {"rev-vdW-DF2": 0.56, "r²SCAN+rVV10": 0.6, "optB88-vdW": 0.51, "RPBE": 1.54}}, "rise_from_the_clean_face_eV": {"rev-vdW-DF2": 1.51, "r²SCAN+rVV10": 1.51, "optB88-vdW": 1.56, "RPBE": 1.99, "range": "0.48 eV, 29% of their mean size (0.05 eV without RPBE)", "signs": "agree"}, "in_rev-vdW-DF2": {"bonded": "O to 2 Mo; C to 2 Mo", "bonded_on_the_clean_face": "O to 3 Mo; C to 3 Mo", "bonds_to_the_slab_Å": {"O1–Mo(s)": [2.17, 2.23], "C2–Mo(s)": [2.11, 2.42]}, "own_bonds_Å": {"O1–C2": 1.32, "C2–O3": 1.34, "O3–H4": 0.98}, "bader_charge_e": -0.73, "bader_charges_e": {"O1": -1.11, "C2": 0.88, "O3": -1.07, "H4": 0.57}, "work_function_eV": {"the_layer_alone": 4.63, "with_it": 4.63}, "wavenumbers_cm-1": "125 168 251 297 350 500 582 690 1069 1195 1312 3530", "to_the_nearest_spectators_Å": ["O1–Cl(l) 2.87", "O1–Cl(l) 2.88", "C2–Cl(l) 3.03"], "structure_Å": "O1 0.00 0.00 1.67; C2 0.93 0.93 1.59; O3 1.11 1.54 2.78; H4 1.76 2.26 2.63; Mo(s) 0.15 -1.46 0.08; Mo(s) -0.74 1.01 -0.17; Mo(s) 2.06 0.99 -0.19; Cl(l) -1.44 -2.47 1.78; Cl(l) -2.09 1.98 1.71; Cl(l) 3.73 -0.19 1.40"}, "run_times": ["a search for a fragment's layers with the learned potential PET-MAD (80 atoms): 1,005 s on 16 vCPUs (AMD EPYC).", "anneals by molecular dynamics, and relaxations with a learned potential, and not DFT (74 atoms): 76 s on one shared H100.", "relaxations with a learned potential, and not DFT, 2 runs (74 to 78 atoms): 2 s each on one shared H100.", "rev-vdW-DF2 relaxation of a slab in our DFT code, 10 runs (74 to 78 atoms): 46 to 186 s each on 16 vCPUs (AMD EPYC, Intel Xeon).", "rev-vdW-DF2 single point on a slab in our DFT code, with a search for lower electronic states, 4 runs (74 to 78 atoms): 24 to 405 s each on 16 vCPUs (AMD EPYC).", "a search for a fragment's poses with the learned potential PET-MAD (68 atoms): 92 s on 16 vCPUs (AMD EPYC).", "a search for a fragment's poses among spectators with the learned potential PET-MAD (78 atoms): 701 s on 16 vCPUs (Intel Xeon).", "r²SCAN+rVV10 single point on a slab in our DFT code, with a search for lower electronic states, 2 runs (74 to 78 atoms): 142 to 183 s each on 16 vCPUs (AMD EPYC, Intel Xeon).", "optB88-vdW single point on a slab in our DFT code, with a search for lower electronic states, 2 runs (74 to 78 atoms): 40 to 57 s each on 16 vCPUs (AMD EPYC).", "RPBE single point on a slab in our DFT code, with a search for lower electronic states, 2 runs (74 to 78 atoms): 28 to 60 s each on 16 vCPUs (AMD EPYC).", "rev-vdW-DF2 force constants of an adsorbate by finite differences in our DFT code (78 atoms): 643 s on 16 vCPUs (Intel Xeon)."]}